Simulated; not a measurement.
{"title": "Co-reactant's ligand exchange, on hydroxylated bixbyite In₂O₃(111), with 3.4 bridging OH per nm²: first InMe₃ binds at O–H and loses Me as CH₄; and in this step H₂O replaces the grafted group's Me with OH, releasing CH₄", "sort": "co-reactant's ligand exchange", "process": "Steps of this sort occur in a co-reactant's half-cycle of atomic layer deposition. These molecules and this surface are one of many combinations that were calculated for comparison, and need not be a working process.", "equation": "O–InMe₂* + H₂O → O–InMe(OH)* + CH₄", "notation": "A star marks what is bound to the surface. The atoms before a grafted atom count the surface's hydrogens that its ligands have taken, and it may be bonded to more. Me is methyl.", "surface": "hydroxylated bixbyite In₂O₃(111), with 3.4 bridging OH per nm², carrying the product of O–H* + InMe₃ → O–InMe₂* + CH₄. Its In atom is bonded to one O and one OH of the face's own", "molecules": ["InMe₃, trimethylindium (TMIn)", "H₂O, water", "CH₄, methane"], "series": [{"series": "on several surfaces: first InMe₃ binds at X–H and loses Me as CH₄; and in this step H₂O replaces the grafted group's Me with OH, releasing CH₄", "what_changes": "the surface", "here": "hydroxylated bixbyite In₂O₃(111), with 3.4 bridging OH per nm²"}, {"series": "on hydroxylated bixbyite In₂O₃(111), with 3.4 bridging OH per nm²: first InL₃ binds at O–H and loses L as HL; and in this step H₂O replaces the grafted group's L with OH, releasing HL", "what_changes": "the ligand L", "here": "Me"}, {"series": "on hydroxylated bixbyite In₂O₃(111), with 3.4 bridging OH per nm²: first a precursor of In binds at O–H and loses Me as CH₄; and in this step H₂O replaces the grafted group's Me with OH, releasing CH₄", "what_changes": "the rest of the precursor", "here": "InMe₃"}, {"series": "on hydroxylated bixbyite In₂O₃(111), with 3.4 bridging OH per nm²: H₂O replaces one Me of grafted InMe₃", "what_changes": "the number of ligands lost to the surface before", "here": 1}], "method": {"slab": "The slab was cut from the bulk crystal, with 3 trilayers, of which the lowest is held. Water was split on it, at places that were sought with the learned potential PET-MAD and ranked in r²SCAN+rVV10. Its back has the same ending, which is held too. The cell has r²SCAN+rVV10's own lattice constants. For this record DFT relaxed all but the 49 held atoms of the slab's 146 (In₄₉C₂H₁₇O₇₈), in a periodic cell of 14.32 by 14.32 Å at 120° (1.78 nm²) that is 27.5 Å high.", "dft": "Plane-wave PAW DFT in our DFT code, with a cutoff of 540 eV (around which the plane waves fade out), the Γ point alone, Gaussian smearing of 0.01 eV and a dipole correction. Each gas is one molecule in a box, at the same cutoff. Structures were converged on r²SCAN+rVV10's own forces, to 0.03 eV/Å unless a doubt says otherwise, by our optimiser, in which a learned potential only chooses the next point. Each energy is then a single point with a search for lower electronic states, magnetic ones included. The values in HSE06-D3(BJ), rev-vdW-DF2, RPBE and ωB97M-V are such single points on r²SCAN+rVV10's structures, and not those methods' own minima or saddles. RPBE has no dispersion term, so can put a state that dispersion binds, as it does a large adsorbed molecule, far too high.", "search": "Paths were searched with the potential PET-MAD (PET-MAD-S 1.6, learned from r²SCAN without spin), with D3(BJ) added. From 5 choices of reacting atoms it relaxed 211 poses with the bonds half made, tried to climb from 32 of them to saddles, and drove the bonds from 20 other starts, and found 49 paths, repeats included. The choices were of these sorts: at the grafted In, with the molecule's hydrogen going straight to the Me; at the grafted In, with the molecule's proton passed on by an OH bonded to three In; at the grafted In, with the molecule's proton passed on by an OH bonded to two In. A second learned potential made 179 further searches for saddles and relaxed 200 poses of the adsorbed gas. 11 of the lowest paths were then tried in DFT. The record gives one that runs downhill from the gas if there is one, and otherwise the lowest, preferring those without side reactions. Each saddle has a negative curvature in DFT, and was followed down on both sides. A lower path, or another reaction altogether, may exist. Any barrier between the gas and the path's start wasn't searched for in DFT.", "zero_point_terms": "They are harmonic, from the vibrations of 15 atoms at and around the reacting bonds, with all the others held. Each is for r²SCAN+rVV10's own states, and needn't suit a method whose value is between others.", "warnings": "The optimiser's points go through the program's interface for dynamics, which can warn of a trajectory's energy whenever the search jumps to an unrelated structure. A real change of electronic state at a given structure shows against its single point, and is then listed as a doubt."}, "known_errors": ["This sort of step missed our check against measurements. Against 4 measured apparent activation energies, of silanes with silica's OH and of water with Al–CH₃, with zero-point terms added, r²SCAN+rVV10 was off by 0.27 eV on average (31% of their mean size), and too low in 2. On the same structures the error was 0.26 eV (30%) in HSE06-D3(BJ), 0.28 eV (33%) in rev-vdW-DF2, 0.48 eV (56%) in RPBE. Of 5 differences over 0.3 eV between those cases, r²SCAN+rVV10 had the right sign in 3, and was off by 0.45 eV (55%) on average. One reference was measured in supercritical CO₂, and one is our slope through two measured rates. No barrier of a metal precursor, or on a nitride, was checked. As a rough test of energies, one molecule's ligand exchanges in r²SCAN+rVV10 released this share of a whole cycle's measured heat, which includes the film's condensation: 72% for Al₂O₃.", "In 97 random steps of this kind, searched with one potential, a second search with twice the tries found a path more than 0.1 eV lower, or one with no barrier, in 16, where barriers averaged 0.9 eV. Three slower ones hadn't ended, and neither search can find a mechanism that wasn't among its routes.", "On our structures, mostly of non-metals, VASP's single points repeated 133 of r²SCAN+rVV10's barriers to 0.008 eV on average (1% of their mean size), and 159 reaction energies to 0.012 eV (1%). A finer k-mesh moved such values by under 0.01 eV on average (under 1%), and by 0.17 eV at most.", "Energies are electronic ones, extrapolated to no smearing, with no zero-point, thermal or entropy terms and no spin–orbit coupling. They hold for this slab and coverage, and the slab's size wasn't varied for this case."], "reacting_bonds": {"site_and_mechanism": "at the grafted In, with the molecule's hydrogen going straight to the Me", "bonds_to_form": ["H148–C143", "In138–O147"], "bonds_to_break": ["O147–H148", "In138–C143"]}, "outcome": "One saddle was found on the path.", "values": [{"quantity": "barrier", "definition": "The energy of the saddle less that of the path's start.", "eV": {"r²SCAN+rVV10": 1.32, "HSE06-D3(BJ)": 1.44, "rev-vdW-DF2": 1.33, "RPBE": 1.36, "ωB97M-V": 1.49}, "agreement": "The slab's 4 methods with dispersion span 0.17 eV, or 13% of r²SCAN+rVV10's value.", "zero_point_term_to_add_eV": {"r²SCAN+rVV10": -0.16}}, {"quantity": "saddle's energy from the gas", "definition": "The energy of the saddle less that of the reactants apart. It's negative where the saddle lies below the gas's level.", "eV": {"r²SCAN+rVV10": 0.18, "HSE06-D3(BJ)": 0.41, "rev-vdW-DF2": 0.38, "RPBE": 0.92, "ωB97M-V": 0.42}, "agreement": "The slab's 4 methods with dispersion agree on the sign, and span 0.24 eV, or 133% of r²SCAN+rVV10's value. RPBE, without dispersion, has the same sign as r²SCAN+rVV10.", "zero_point_term_to_add_eV": {"r²SCAN+rVV10": -0.02}}, {"quantity": "reverse barrier", "definition": "The energy of the saddle less that of the path's end.", "eV": {"r²SCAN+rVV10": 1.42, "HSE06-D3(BJ)": 1.41, "rev-vdW-DF2": 1.36, "RPBE": 1.44, "ωB97M-V": 1.55}, "agreement": "The slab's 4 methods with dispersion span 0.19 eV, or 13% of r²SCAN+rVV10's value.", "zero_point_term_to_add_eV": {"r²SCAN+rVV10": -0.12}}, {"quantity": "adsorption energy", "definition": "The energy of the path's start less that of the reactants apart. It's negative where the gas binds, before it reacts. Only places near the reacting sites were searched.", "eV": {"r²SCAN+rVV10": -1.14, "HSE06-D3(BJ)": -1.03, "rev-vdW-DF2": -0.95, "RPBE": -0.44, "ωB97M-V": -1.07}, "agreement": "The slab's 4 methods with dispersion agree on the sign, and span 0.19 eV, or 17% of r²SCAN+rVV10's value. RPBE, without dispersion, has the same sign as r²SCAN+rVV10.", "zero_point_term_to_add_eV": {"r²SCAN+rVV10": 0.13}}, {"quantity": "reaction energy", "definition": "The energy of the products apart less that of the reactants apart. It's negative where the step releases energy. The surface after was relaxed from this path's end, and may not be in its lowest form.", "eV": {"r²SCAN+rVV10": -1.03, "HSE06-D3(BJ)": -0.78, "rev-vdW-DF2": -0.83, "RPBE": -0.68, "ωB97M-V": -0.91}, "agreement": "The slab's 4 methods with dispersion agree on the sign, and span 0.25 eV, or 24% of r²SCAN+rVV10's value. RPBE, without dispersion, has the same sign as r²SCAN+rVV10.", "zero_point_term_to_add_eV": {"r²SCAN+rVV10": 0.06}}, {"quantity": "reaction energy before anything leaves", "definition": "The energy of the path's end less that of the reactants apart.", "eV": {"r²SCAN+rVV10": -1.24, "HSE06-D3(BJ)": -1.0, "rev-vdW-DF2": -0.97, "RPBE": -0.52, "ωB97M-V": -1.14}, "agreement": "The slab's 4 methods with dispersion agree on the sign, and span 0.27 eV, or 22% of r²SCAN+rVV10's value. RPBE, without dispersion, has the same sign as r²SCAN+rVV10.", "zero_point_term_to_add_eV": {"r²SCAN+rVV10": 0.1}}, {"quantity": "desorption energy of what leaves", "definition": "The energy of the products apart less that of the path's end. It includes the surface's relaxation afterwards, and no barrier to it was searched for.", "eV": {"r²SCAN+rVV10": 0.21, "HSE06-D3(BJ)": 0.22, "rev-vdW-DF2": 0.15, "RPBE": -0.16, "ωB97M-V": 0.22}, "agreement": "The slab's 4 methods with dispersion agree on the sign, and span 0.07 eV, or 33% of r²SCAN+rVV10's value. RPBE, without dispersion, has the opposite sign to r²SCAN+rVV10.", "zero_point_term_to_add_eV": {"r²SCAN+rVV10": -0.04}}], "rate_constants": {"about": "log₁₀ of rates in s⁻¹ over one saddle at one site, by harmonic transition-state theory. Each takes its method's energies, and r²SCAN+rVV10's quantum vibrations of the atoms that the zero-point terms cover, with those under 50 cm⁻¹ raised to that. The spread is that of the methods with dispersion. It isn't the whole error, since tunnelling, other paths, anharmonic motion and the other atoms' entropy are left out. None is given where a barrier is too low for the theory, or from a molecule that the method binds by under 3kT. They haven't been checked against measurements, and aren't rates of growth or etching.", "tables": [{"of": "From the gas over the saddle. It's for a free site and an ideal gas at 1 Torr, and holds while adsorbed molecules mostly desorb again. None is given where they would mostly fill the site.", "rates": [{"celsius": 100, "log10_per_second": {"r²SCAN+rVV10": null, "HSE06-D3(BJ)": null, "rev-vdW-DF2": -2.8, "RPBE": -10.1, "ωB97M-V": null}}, {"celsius": 200, "log10_per_second": {"r²SCAN+rVV10": 0.3, "HSE06-D3(BJ)": -2.1, "rev-vdW-DF2": -1.9, "RPBE": -7.6, "ωB97M-V": -2.2}, "spread_in_decades": 2.5}, {"celsius": 300, "log10_per_second": {"r²SCAN+rVV10": 0.6, "HSE06-D3(BJ)": -1.4, "rev-vdW-DF2": -1.2, "RPBE": -6.0, "ωB97M-V": -1.5}, "spread_in_decades": 2.1}, {"celsius": 400, "log10_per_second": {"r²SCAN+rVV10": 0.8, "HSE06-D3(BJ)": -0.9, "rev-vdW-DF2": -0.7, "RPBE": -4.8, "ωB97M-V": -1.0}, "spread_in_decades": 1.8}]}, {"of": "From the path's start over the saddle. The molecule can desorb instead, so this doesn't rank gases by how readily they react.", "rates": [{"celsius": 100, "log10_per_second": {"r²SCAN+rVV10": -2.6, "HSE06-D3(BJ)": -4.2, "rev-vdW-DF2": -2.7, "RPBE": -3.1, "ωB97M-V": -4.9}, "spread_in_decades": 2.3}, {"celsius": 200, "log10_per_second": {"r²SCAN+rVV10": 0.8, "HSE06-D3(BJ)": -0.4, "rev-vdW-DF2": 0.7, "RPBE": 0.4, "ωB97M-V": -1.0}, "spread_in_decades": 1.8}, {"celsius": 300, "log10_per_second": {"r²SCAN+rVV10": 3.0, "HSE06-D3(BJ)": 2.0, "rev-vdW-DF2": 3.0, "RPBE": 2.7, "ωB97M-V": 1.6}, "spread_in_decades": 1.4}, {"celsius": 400, "log10_per_second": {"r²SCAN+rVV10": 4.6, "HSE06-D3(BJ)": 3.7, "rev-vdW-DF2": 4.6, "RPBE": 4.3, "ωB97M-V": 3.4}, "spread_in_decades": 1.2}]}, {"of": "Backwards from the path's end over the saddle. The molecule can desorb instead, so this doesn't rank gases by how readily they react.", "rates": [{"celsius": 100, "log10_per_second": {"r²SCAN+rVV10": -5.9, "HSE06-D3(BJ)": -5.7, "rev-vdW-DF2": -5.0, "RPBE": null, "ωB97M-V": -7.7}, "spread_in_decades": 2.7}, {"celsius": 200, "log10_per_second": {"r²SCAN+rVV10": -2.2, "HSE06-D3(BJ)": -2.1, "rev-vdW-DF2": null, "RPBE": null, "ωB97M-V": -3.6}}, {"celsius": 300, "log10_per_second": {"r²SCAN+rVV10": 0.2, "HSE06-D3(BJ)": 0.3, "rev-vdW-DF2": null, "RPBE": null, "ωB97M-V": -1.0}}, {"celsius": 400, "log10_per_second": {"r²SCAN+rVV10": null, "HSE06-D3(BJ)": 2.0, "rev-vdW-DF2": null, "RPBE": null, "ωB97M-V": 0.9}}]}]}, "notes": ["A separate search over sites and conformers found no product of this equation alone that lies more than 0.05 eV below this path's.", "The first path began above the adsorbed complex, and had its top at +0.37 eV from the reactants apart in r²SCAN+rVV10. So the potential also drove the step's bonds from that complex, and DFT tried the lowest of those paths. This record gives the second path. The first's last energy is -0.98 eV."], "states": {"about": "All of these are r²SCAN+rVV10's, unless a key names another method. An atom's number is its place in the cell, and a bonded neighbour is any atom within about 1.3 times the sum of the covalent radii, which at a saddle can be a mere contact. Energies count from the surface before the step, with any arriving gas far away. An imaginary wavenumber is from DFT's curvature along a direction that the optimiser's model gave, so its size is a lower limit. Stiff vibrations are the harmonic ones above 1300 cm⁻¹, of the atoms around the reacting bonds alone. A slab's gap and edges are those of the whole thin slab at its k-points, surface states and underside included, so they aren't the material's own. Where a molecule has no bound empty level, its LUMO is a state of its box. The dipole is the whole cell's, and is positive where its positive end is on top.", "in_order": [{"state": "the surface before the step", "is": "a minimum", "lengths_Å": {"In138–C143": 2.14}, "bonded_neighbours_Å": {"In138": "C143 2.14, C139 2.17, O128 2.15, O130 2.20", "C143": "H145 1.09, H146 1.09, H144 1.09, In138 2.14"}, "bader_charges_e": {"In138": 1.44, "C143": -0.39}, "gap_eV": {"r²SCAN+rVV10": 1.73, "HSE06-D3(BJ)": 2.67}, "band_edges_from_the_vacuum_eV": {"r²SCAN+rVV10": {"highest_filled": -5.96, "lowest_empty": -4.22}, "HSE06-D3(BJ)": {"highest_filled": -6.6, "lowest_empty": -3.93}}, "dipole_e_Å": -0.22}, {"state": "the arriving gas", "is": "a molecule of H₂O", "lengths_Å": {"O147–H148": 0.96}, "stiff_vibrations_per_cm": [1642, 3811, 3913], "bonded_neighbours_Å": {"O147": "H148 0.96, H149 0.96", "H148": "O147 0.96"}, "bader_charges_e": {"O147": -1.13, "H148": 0.57}, "homo_lumo_gap_eV": {"r²SCAN+rVV10": 7.22, "HSE06-D3(BJ)": 7.97}}, {"state": "the path's start", "is": "a minimum", "energy_eV": -1.14, "lengths_Å": {"H148–C143": 2.6, "In138–O147": 3.75, "O147–H148": 0.97, "In138–C143": 2.15}, "bonded_neighbours_Å": {"In138": "O128 2.12, O130 2.24, C143 2.15, C139 2.16", "C143": "H145 1.09, H146 1.09, H144 1.09, In138 2.15", "O147": "H148 0.97, H149 1.00, In104 2.28", "H148": "O147 0.97"}, "bader_charges_e": {"In138": 1.44, "C143": -0.39, "O147": -1.23, "H148": 0.61, "sum over the atoms from the gas": 0.02}, "gap_eV": {"r²SCAN+rVV10": 1.76, "HSE06-D3(BJ)": 2.73}, "dipole_e_Å": -0.05, "other_bonds_since_the_reactants": "In104–O147 formed"}, {"state": "the saddle", "is": "a saddle", "energy_eV": 0.18, "lengths_Å": {"H148–C143": 1.29, "In138–O147": 3.27, "O147–H148": 1.41, "In138–C143": 2.35}, "angles_deg": {"O147–H148–C143": 162, "In138–C143–H148": 72, "H148–O147–In138": 37, "C143–In138–O147": 54}, "imaginary_wavenumber_per_cm": 867, "bonded_neighbours_Å": {"In138": "O128 2.05, O130 2.12, C139 2.14, C143 2.35", "C143": "H146 1.09, H144 1.09, H145 1.10, H148 1.29, In138 2.35", "O147": "H149 0.96, In104 2.14", "H148": "C143 1.29"}, "bader_charges_e": {"In138": 1.6, "C143": -0.45, "O147": -1.22, "H148": 0.39}, "gap_eV": {"r²SCAN+rVV10": 1.75, "HSE06-D3(BJ)": 2.72}, "dipole_e_Å": 0.17, "other_bonds_since_the_reactants": "In104–O147 formed"}, {"state": "the path's end", "is": "a minimum", "energy_eV": -1.24, "lengths_Å": {"H148–C143": 1.09, "In138–O147": 2.13, "O147–H148": 3.13, "In138–C143": 4.02}, "bonded_neighbours_Å": {"In138": "O128 2.12, O130 2.12, O147 2.13, C139 2.14", "C143": "H146 1.09, H145 1.09, H144 1.09, H148 1.09", "O147": "H149 0.97, In138 2.13, In104 2.21", "H148": "C143 1.09"}, "bader_charges_e": {"In138": 1.64, "C143": -0.01, "O147": -1.22, "H148": 0.0}, "gap_eV": {"r²SCAN+rVV10": 1.74, "HSE06-D3(BJ)": 2.71}, "dipole_e_Å": 0.02, "other_bonds_since_the_reactants": "In104–O147 formed"}, {"state": "the surface after the step", "is": "a minimum", "lengths_Å": {"In138–O147": 2.13}, "stiff_vibrations_per_cm": [1451, 1457, 3053, 3145, 3153, 3778, 3783], "bonded_neighbours_Å": {"In138": "O130 2.13, O147 2.13, O128 2.14, C139 2.13", "O147": "H149 0.96, In138 2.13, In104 2.19"}, "bader_charges_e": {"In138": 1.64, "O147": -1.22}, "gap_eV": {"r²SCAN+rVV10": 1.73, "HSE06-D3(BJ)": 2.69}, "band_edges_from_the_vacuum_eV": {"r²SCAN+rVV10": {"highest_filled": -5.72, "lowest_empty": -3.99}, "HSE06-D3(BJ)": {"highest_filled": -6.39, "lowest_empty": -3.7}}, "dipole_e_Å": 0.01, "other_bonds_since_the_reactants": "In104–O147 formed"}, {"state": "the leaving gas", "is": "a molecule of CH₄", "lengths_Å": {"H148–C143": 1.09}, "bonded_neighbours_Å": {"C143": "H146 1.09, H148 1.09, H144 1.09, H145 1.09", "H148": "C143 1.09"}, "bader_charges_e": {"C143": 0.02, "H148": -0.01}, "homo_lumo_gap_eV": {"r²SCAN+rVV10": 9.74, "HSE06-D3(BJ)": 10.18}}]}, "structures": {"about": "Positions in Å of the reacting groups and the atoms that hold them, with the vacuum along +z. The slab is periodic in its plane, so two bonded atoms may be printed a cell apart. The minima and saddles are r²SCAN+rVV10's.", "the path's start": "In104 -12.24 9.10 14.00; O128 -8.77 11.40 15.31; O130 -11.29 11.96 16.42; In138 -9.33 11.42 17.35; C139 -8.68 13.31 18.16; C143 -9.54 9.37 18.00; H144 -9.52 8.70 17.14; H145 -8.71 9.11 18.65; H146 -10.47 9.24 18.56; O147 -12.38 9.53 16.24; H148 -11.59 8.99 16.45; H149 -12.09 10.47 16.39", "the saddle": "In104 -12.22 9.12 14.11; O128 -8.77 11.36 15.34; O130 -11.24 12.31 16.46; In138 -9.58 11.25 17.22; C139 -8.65 11.93 19.04; C143 -10.08 8.98 17.58; H144 -10.53 8.04 17.25; H145 -9.04 8.85 17.26; H146 -10.15 9.04 18.67; O147 -12.24 9.66 16.18; H148 -11.04 9.50 16.89; H149 -12.59 10.55 16.34", "the path's end": "In104 -12.20 9.13 14.08; O128 -8.90 11.28 15.34; O130 -11.31 12.42 16.42; In138 -10.22 10.66 16.89; C139 -9.39 10.07 18.76; C143 -10.02 6.74 17.77; H144 -9.98 5.70 17.44; H145 -9.25 7.29 17.23; H146 -9.85 6.79 18.84; O147 -12.03 9.80 16.17; H148 -10.99 7.17 17.53; H149 -12.69 10.48 16.34"}, "run_times": ["search for the lowest product with the learned potential PET-MAD and D3(BJ), 2 runs (149 to 151 atoms): 624 to 734 s each on 16 vCPUs (AMD EPYC).", "first guesses at the step's saddles with the learned potential PET-MAD and D3(BJ), 2 runs (149 to 151 atoms): 472 to 500 s each on 16 vCPUs (AMD EPYC, Intel Xeon).", "relaxations with a learned potential, and not DFT, 3 runs (144 to 149 atoms): 37 to 71 s each on one shared H100.", "checks of the proposed structures with the learned potential PET-MAD and D3(BJ), 3 runs (149 to 151 atoms): 42 to 273 s each on 8 vCPUs (AMD EPYC, Intel Xeon).", "r²SCAN+rVV10 relaxation in our DFT code, with the learned potential PET-MAD choosing the steps, 18 runs (138 to 149 atoms): 46 to 190 s each on 16 vCPUs (AMD EPYC, Intel Xeon, Intel Xeon 6975P-C).", "r²SCAN+rVV10 single point in our DFT code, with a search for lower electronic states, 24 runs (138 to 149 atoms): 71 to 255 s each on 16 vCPUs (AMD EPYC, AMD EPYC 9755, Intel Xeon, Intel Xeon 6975P-C).", "r²SCAN+rVV10 relaxation of a molecule in our DFT code, with the learned potential PET-MAD choosing the steps, 6 runs (3 to 13 atoms): 12 to 31 s each on 8 vCPUs (AMD EPYC, AMD EPYC 9755).", "r²SCAN+rVV10 single point of a molecule in our DFT code, with a search for lower electronic states, 6 runs (3 to 13 atoms): 15 to 39 s each on 8 vCPUs (AMD EPYC, AMD EPYC 9755).", "relaxations with the learned potential PET-MAD and D3(BJ), 2 runs (144 to 146 atoms): 115 to 266 s each on 16 vCPUs (AMD EPYC, Intel Xeon).", "search for the step's paths with the learned potential PET-MAD and D3(BJ) (149 atoms): 6,481 s on 16 vCPUs (AMD EPYC).", "searches for saddles and their ends with a learned potential, and not DFT, 3 runs (149 atoms): 41 to 355 s each on one shared H100.", "turning groups about their bonds, with no energies: 2 s on 4 vCPUs (AMD EPYC).", "r²SCAN+rVV10 search for saddles and their ends in our DFT code, with the learned potential PET-MAD choosing the steps, 2 runs (149 atoms): 994 to 2,781 s each on 16 vCPUs (AMD EPYC, AMD EPYC 9755).", "rev-vdW-DF2 single point of a molecule in our DFT code, with a search for lower electronic states, 3 runs (3 to 5 atoms): 11 to 20 s each on 8 vCPUs (AMD EPYC, Intel Xeon).", "RPBE single point of a molecule in our DFT code, with a search for lower electronic states, 3 runs (3 to 5 atoms): 6 to 12 s each on 8 vCPUs (AMD EPYC).", "HSE06-D3(BJ) single point of a molecule in our DFT code, with a search for lower electronic states, 3 runs (3 to 5 atoms): 12 to 19 s each on 8 vCPUs (AMD EPYC).", "ωB97M-V single point of a molecule in our DFT code, with a search for lower electronic states, 3 runs (3 to 5 atoms): 34 to 53 s each on 8 vCPUs (AMD EPYC, Intel Xeon).", "rev-vdW-DF2 single point in our DFT code, with a search for lower electronic states (146 atoms): 97 s on 16 vCPUs (AMD EPYC).", "RPBE single point in our DFT code, with a search for lower electronic states (146 atoms): 64 s on 16 vCPUs (AMD EPYC).", "HSE06-D3(BJ) single point in our DFT code, with a search for lower electronic states (146 atoms): 19 s on one H200.", "ωB97M-V single point in our DFT code, with a search for lower electronic states (146 atoms): 35 s on one H200.", "rev-vdW-DF2 single points on 4 structures in our DFT code, with a search for lower electronic states, 2 runs (149 atoms): 422 to 679 s each on 16 vCPUs (AMD EPYC, AMD EPYC 9755).", "RPBE single points on 4 structures in our DFT code, with a search for lower electronic states, 2 runs (149 atoms): 228 to 429 s each on 16 vCPUs (AMD EPYC, AMD EPYC 9755).", "HSE06-D3(BJ) single points on 4 structures in our DFT code, with a search for lower electronic states (149 atoms): 64 s on one H200.", "ωB97M-V single points on 4 structures in our DFT code, with a search for lower electronic states (149 atoms): 145 s on one H200.", "r²SCAN+rVV10 force constants by finite differences in our DFT code, 9 runs (144 to 149 atoms): 974 to 3,100 s each on 16 vCPUs (AMD EPYC, AMD EPYC 9755, Intel Xeon).", "r²SCAN+rVV10 force constants by finite differences in our DFT code, 3 runs (3 to 5 atoms): 35 to 93 s each on 8 vCPUs (AMD EPYC).", "search for paths from the adsorbed complex with the learned potential PET-MAD and D3(BJ) (149 atoms): 2,848 s on 8 vCPUs (AMD EPYC).", "r²SCAN+rVV10 search for a saddle in our DFT code, with the learned potential PET-MAD choosing the steps, 2 runs (149 atoms): 244 to 470 s each on 16 vCPUs (AMD EPYC 9755).", "HSE06-D3(BJ) single points on 4 structures in our DFT code, with a search for lower electronic states (149 atoms): 89 s on one H100.", "ωB97M-V single points on 4 structures in our DFT code, with a search for lower electronic states (149 atoms): 157 s on one H100."]}